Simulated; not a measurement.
{"formula": "Sc6SnSi2", "space_group": "Immm", "property": "orbital make-up of the electronic states", "method": {"name": "r²SCAN, with Löwdin's projections of the states", "program": "our DFT code", "known_error": "In our tests on 61 crystals, our DFT code and VASP agreed within 0.05 eV on a centre and 1 point on a share nine times in ten, but another choice of orbitals often changes a share by 10 to 60% of itself, and typically moves a centre by 0.1 eV, or by 0.3 for an early metal's d and 0.7 for a metal's p."}, "notes": ["Our DFT code projects the states on free atoms' orbitals, made orthogonal by Löwdin's method, and our own script averages over energy, so counts and shares are approximate.", "A shell's centre is the mean energy of the middle 80% of its filled states, over all its element's atoms, and its marks are the means around their 10% and 90% points. Its count includes its share of the bonds, so a formally empty shell has one too.", "Energies are from the Fermi level, and states are counted down to −17 eV. A shell may have gaps between its marks, so its centre is a mean and needn't be a level. Weight in a distant band can pull a mark far out, and the centre too.", "Densities of states are of both spins, and are converged to about 5%, except beside narrow peaks and in dips. Those at the Fermi level are averaged over about 0.1 eV, so beside a steep edge they take in its tail.", "The rest of the states lies in shells that aren't named, such as most elements' outer s, or in no orbital, as between the atoms. Most metals' empty p shells aren't projected on, so their neighbours' counts and shares take in part of that weight.", "The d shell of Sc is wide enough to take in part of the neighbours' states, so its weight in the filled states and at the Fermi level can be too high.", "These states are calculated without spin–orbit coupling, which would split Sn 5p."], "caution": "The crystal's structure or ground state is in some doubt; see the notes after the results.", "structure": {"cell": {"a": 8.783, "b": 8.848, "c": 9.846}, "sites": [["Sc", "8l", 0, 0.2042, 0.2443], ["Sc", "8m", 0.297, 0, 0.3224], ["Sc", "8n", 0.282, 0.191, 0], ["Sn", "2a", 0, 0, 0], ["Sn", "2c", 0.5, 0.5, 0], ["Si", "4g", 0, 0.3599, 0], ["Si", "4j", 0.5, 0, 0.1205]], "relaxed_in": "r²SCAN", "starting_structure": "a calculated one from the Alexandria database"}, "values": {"filled_shells": {"Sc 3d": {"electrons_per_atom": 1.9, "centre_eV": -1.45, "lower_mark_eV": -4.6, "upper_mark_eV": -0.2}, "Sn 5s": {"electrons_per_atom": 1.4, "centre_eV": -7.95, "lower_mark_eV": -8.8, "upper_mark_eV": -5.2}, "Sn 5p": {"electrons_per_atom": 3.4, "centre_eV": -2.68, "lower_mark_eV": -4.4, "upper_mark_eV": -1.5}, "Si 3p": {"electrons_per_atom": 3.3, "centre_eV": -2.94, "lower_mark_eV": -5.6, "upper_mark_eV": -1.4}}, "states_at_the_fermi_level_per_eV_per_atom": 0.64, "mean_states_per_eV_per_atom_in_ranges_from_the_fermi_level": {"−1.5 to 0 eV": 0.65, "−0.3 to 0 eV": 0.69, "0 to 0.3 eV": 0.76, "0 to 1.5 eV": 1.0}, "shares_at_the_fermi_level_percent": {"Sc 3d": 84, "Si 3p": 4, "Sn 5p": 2, "the rest": 10}, "states_at_the_fermi_level_per_eV_per_atom_of_its_element": {"Sc 3d": 0.8, "Sn 5s": 0.01, "Sn 5p": 0.12, "Si 3p": 0.12}}, "ground_state": {"method": "r²SCAN", "program": "our DFT code", "energy_above_hull_meV_per_atom": 51, "magnetic_order": "antiferromagnetic"}, "notes_on_the_results": {"notes": ["Within 1.5 eV of the Fermi level the density of states, per eV and atom and averaged over about 0.1 eV, is highest (1.18) at +1.40 eV. Within 1.5 eV of the Fermi level it is lowest (0.41) at −1.45 eV.", "The remaining notes are on the crystal's structure and ground state.", "DFT often gives a metal weak moments that the real one lacks, so this one's may not be real."]}, "run_times": {"this_property": ["Our DFT code, r²SCAN single point with density of states, 2 runs (36 atoms, 4×4×4 k-mesh, 448-point k-mesh for the density of states, spin-polarised): 4.8 to 7.7 min each on 16 vCPUs (AMD EPYC)."]}}